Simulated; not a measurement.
{"formula": "C7H6S4", "space_group": "P2_1/c", "property": "Bader charges", "method": {"name": "r²SCAN+rVV10, with Bader's analysis of the density", "program": "our DFT code", "known_error": "In our tests on over 100 crystals, our DFT code's and VASP's mean charges of an element differed by 0.01 e in the median, and by about 0.3 e at most, in perchlorates, where our DFT code's match a calculation with all the electrons."}, "notes": ["Sites are numbered by element in the order of the structure's list, and are given only where an element's atoms differ by 0.05 e or more.", "A Bader charge is not an oxidation state: in a salt it's usually smaller, and in an alloy it also counts how the atoms share the space.", "Our own script averages the atoms' charges, and gives any maximum of the density on a bond between two like atoms of a non-metal or metalloid to those atoms.", "The remaining notes are on the crystal's structure and ground state.", "In a crystal of molecules, the gap in r²SCAN+rVV10 was typically 35 to 45% narrower than by G₀W₀ in our tests."], "values": {"mean_charges_e": {"C": -0.2, "H": 0.04, "S": 0.3}, "charges_of_unlike_sites_e": {"C1": -0.02, "C2": -0.01, "C3": 0.06, "C4": -0.2, "C5": -0.18, "C6": -0.42, "C7": -0.66, "S1": 0.34, "S2": 0.32, "S3": 0.13, "S4": 0.4}, "mean_basin_volumes_Å3": {"C": 10.0, "H": 6.4, "S": 25.5}}, "structure": {"cell": {"a": 8.178, "b": 10.179, "c": 10.143, "beta": 92.33}, "sites": [["C", "4e", 0.0598, 0.0773, 0.29], ["C", "4e", 0.1241, 0.1542, 0.9454], ["C", "4e", 0.1593, 0.0964, 0.4149], ["C", "4e", 0.1868, 0.2127, 0.4809], ["C", "4e", 0.2392, 0.5094, 0.9825], ["C", "4e", 0.325, 0.0262, 0.5968], ["C", "4e", 0.3532, 0.7257, 0.0852], ["H", "4e", 0.0196, 0.127, 1.0038], ["H", "4e", -0.0047, 0.6687, 0.2459], ["H", "4e", -0.0392, 0.4926, 0.8054], ["H", "4e", 0.1349, 0.0366, 0.213], ["H", "4e", 0.2182, 0.0787, -0.0398], ["H", "4e", 0.083, 0.1526, 0.8419], ["S", "4e", 0.2406, 0.675, 0.9458], ["S", "4e", 0.3099, 0.1922, 0.6236], ["S", "4e", 0.4017, 0.6185, 0.6129], ["S", "4e", 0.4149, 0.5977, 0.1897]], "relaxed_in": "r²SCAN+rVV10", "starting_structure": "a measured one from the Crystallography Open Database"}, "ground_state": {"method": "r²SCAN+rVV10", "program": "our DFT code", "energy_above_hull_meV_per_atom": 159, "magnetic_order": "none"}, "notes_on_the_results": {"notes": ["The remaining notes are on the crystal's structure and ground state.", "Its volume ends 7% smaller than in the measured structure from which it began. The calculation leaves out thermal and zero-point expansion."]}, "run_times": {"this_property": ["Our DFT code, r²SCAN+rVV10 single point with Bader charges (68 atoms, 54 k-points): 55 s on 16 vCPUs (Intel Xeon)."]}}